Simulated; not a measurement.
{"formula": "La2Se3", "space_group": "P-3m1", "property": "band gap", "method": {"name": "HSE06, without phonons or spin–orbit coupling, but for the values that name the coupling", "program": "dft", "known_error": "In our tests on 150 semiconductors to which it gave 1 to 4 eV, HSE06 missed the measured gap by 0.3 eV on average, and was up to about 1 eV too narrow in ionic ones."}, "caution": "The crystal's structure or ground state is in some doubt; see the notes after the results.", "values": {"band_gap_eV": 2.52, "gap_type": "direct", "valence_top_at": "Γ", "conduction_bottom_at": "Γ", "least_direct_gap_eV": 2.52, "band_gap_with_spin_orbit_eV": 2.49}, "measured": ["Measured on La2Se3 (I-43d): band gap 2.3 eV."], "structure": {"cell": {"a": 4.825, "c": 7.415}, "sites": [["La", "2d", "1/3", "2/3", 0.2368], ["Se", "1a", 0, 0, 0], ["Se", "2d", "1/3", "2/3", 0.6476]], "relaxed_in": "r²SCAN+rVV10", "starting_structure": "a calculated one from the Alexandria database"}, "ground_state": {"method": "r²SCAN+rVV10", "program": "dft", "energy_above_hull_meV_per_atom": 98, "band_gap_eV": 2.13, "magnetic_order": "none"}, "notes_on_the_results": {"notes": ["The conduction bands are as low at M, to within 0.01 eV.", "The gap with spin–orbit coupling is HSE06's, less the 0.03 eV that the coupling takes from the gap in r²SCAN on this structure.", "The remaining notes are on the crystal's structure and ground state.", "The crystal lies 98 meV per atom above another structure of this formula, one built by analogy with a form of Pm₂Se₃, in space group Pnma."]}, "run_times": {"this_property": ["HSE06 single point with band energies (5 atoms, 75 k-points, bands at 5 k-points): 20 s on 16 vCPUs (Intel Xeon).", "r²SCAN single point, 2 runs (5 atoms): 4 s (75 k-points) and 12 s (288 k-points) on 4 vCPUs (Intel Xeon).", "r²SCAN single point with band energies, 3 runs (5 atoms, 75 k-points): from 5 s (bands at 32 k-points) to 11 s (bands at 68 k-points) on 4 vCPUs (Intel Xeon), summing to 21 s.", "r²SCAN+SOC single point with band energies (5 atoms, 75 k-points, with a search for the band edges over many further k-points): 9 s on 16 vCPUs (Intel Xeon).", "Together these used 10 vCPU-minutes.", "Of these, the runs added for a study of the band edges with spin–orbit coupling (methods run: r²SCAN, r²SCAN+SOC) used 4.9 vCPU-minutes.", "A calculation may also rest on runs that weren't added for it."]}}